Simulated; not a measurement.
{"formula": "Pt4Ag", "space_group": "I4/mmm", "property": "orbital make-up of the electronic states", "method": {"name": "r²SCAN, with Löwdin's projections of the states", "program": "our DFT code", "known_error": "In our tests on 61 crystals, our DFT code and VASP agreed within 0.05 eV on a centre and 1 point on a share nine times in ten, but another choice of orbitals often changes a share by 10 to 60% of itself, and typically moves a centre by 0.1 eV, or by 0.3 for an early metal's d and 0.7 for a metal's p."}, "notes": ["Our DFT code projects the states on free atoms' orbitals, made orthogonal by Löwdin's method, and our own script averages over energy, so counts and shares are approximate.", "A shell's centre is the mean energy of the middle 80% of its filled states, over all its element's atoms, and its marks are the means around their 10% and 90% points. Its count includes its share of the bonds, so a formally empty shell has one too.", "Energies are from the Fermi level, and states are counted down to −12 eV. A shell may have gaps between its marks, so its centre is a mean and needn't be a level. Weight in a distant band can pull a mark far out, and the centre too.", "Densities of states are of both spins, and are converged to about 5%, except beside narrow peaks and in dips. Those at the Fermi level are averaged over about 0.1 eV, so beside a steep edge they take in its tail.", "The rest of the states lies in shells that aren't named, such as most elements' outer s, or in no orbital, as between the atoms. Most metals' empty p shells aren't projected on, so their neighbours' counts and shares take in part of that weight.", "These states are calculated without spin–orbit coupling, which would split Pt 5d."], "caution": "The crystal's structure or ground state is in some doubt; see the notes after the results.", "structure": {"cell": {"a": 2.774, "c": 20.331}, "sites": [["Pt", "4e", 0, 0, 0.2014], ["Pt", "4e", 0, 0, 0.3958], ["Ag", "2a", 0, 0, 0]], "relaxed_in": "r²SCAN", "starting_structure": "a calculated one from the Alexandria database"}, "values": {"filled_shells": {"Pt 5d": {"electrons_per_atom": 9.0, "centre_eV": -3.19, "lower_mark_eV": -6.0, "upper_mark_eV": -0.6}, "Ag 4d": {"electrons_per_atom": 9.8, "centre_eV": -4.33, "lower_mark_eV": -5.9, "upper_mark_eV": -2.3}}, "states_at_the_fermi_level_per_eV_per_atom": 1.13, "mean_states_per_eV_per_atom_in_ranges_from_the_fermi_level": {"−1.5 to 0 eV": 1.28, "−0.3 to 0 eV": 1.29, "0 to 0.3 eV": 0.94, "0 to 1.5 eV": 0.47}, "shares_at_the_fermi_level_percent": {"Pt 5d": 91, "Ag 4d": 2, "the rest": 7}, "states_at_the_fermi_level_per_eV_per_atom_of_its_element": {"Pt 5d": 1.28, "Ag 4d": 0.13}}, "ground_state": {"method": "r²SCAN", "program": "our DFT code", "energy_above_hull_meV_per_atom": 39, "magnetic_order": "ferromagnetic", "kind_of_order_is_decided_in_this_method": false}, "notes_on_the_results": {"notes": ["Within 1.5 eV of the Fermi level the density of states, per eV and atom and averaged over about 0.1 eV, is highest (1.36) at −1.30 eV. Within 1.5 eV of the Fermi level it is lowest (0.26) at the upper end of that range.", "The remaining notes are on the crystal's structure and ground state.", "Another structure of this formula, one from the Materials Project in space group R-3m, lies 15 meV per atom below the crystal.", "The magnetic order is undecided, since the lowest states are too close to rank with confidence. DFT often gives a metal weak moments that the real one lacks, so this one's may not be real.", "The moments vanish in a run with spin–orbit coupling, so the magnetic order that is given may exist only without it."]}, "run_times": {"this_property": ["Our DFT code, r²SCAN single point with density of states (5 atoms, 13×13×13 k-mesh, 24×24×24 k-mesh for the density of states, spin-polarised): 36 s on 16 vCPUs (AMD EPYC)."]}}